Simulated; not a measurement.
{"formula": "NiIr4", "space_group": "R-3m", "property": "magnetic ordering temperature, exchange couplings and magnons", "method": {"name": "r²SCAN linear response, with a classical Monte Carlo", "program": "The DFT code and UppASD 6.0.2"}, "notes": ["The spins are turned slightly, with all the electrons free to relax, and the energy is mapped on E = −Σ J e·e over pairs of unit vectors, so a positive J favours parallel spins.", "The Curie–Weiss temperature is much rougher than an ordering temperature, and can have the wrong sign where couplings compete.", "A coupling's neighbours are the number of such pairs that an atom of its first site has, on average.", "An element's sites are numbered as they come in the structure.", "The values leave out spin–orbit coupling.", "The remaining notes are on the crystal's structure and ground state.", "Another structure of this formula, one from Alexandria in space group I4/m, lies 12 meV per atom below the crystal.", "r²SCAN can give a metal moments that are too large, or that the real one lacks, and can choose the wrong order."], "caution": "Some of these results are doubtful; see the notes after them.", "values": {"curie_temperature_K": 180, "mean_field_temperature_K": 254, "curie_weiss_temperature_K": 254, "model_keeps_the_order": true, "magnon_bandwidth_meV": 267, "mean_spins_with_what_they_induce_μB": {"Ni": 0.87}, "chief_couplings": [{"pair": "Ni–Ni", "distance_Å": 2.7, "neighbours": 6, "J_meV": 10.2}, {"pair": "Ni–Ni", "distance_Å": 4.67, "neighbours": 6, "J_meV": -2.1}, {"pair": "Ni–Ni", "distance_Å": 5.4, "neighbours": 6, "J_meV": 2.4}, {"pair": "Ni–Ni", "distance_Å": 7.14, "neighbours": 12, "J_meV": -0.26}, {"pair": "Ni–Ni", "distance_Å": 14.86, "neighbours": 12, "J_meV": 0.44}]}, "structure": {"cell": {"a": 2.699, "c": 32.373}, "sites": [["Ni", "3a", 0, 0, 0], ["Ir", "6c", 0, 0, 0.201], ["Ir", "6c", 0, 0, 0.3969]], "relaxed_in": "r²SCAN", "starting_structure": "a calculated one from the Alexandria database"}, "ground_state": {"method": "r²SCAN", "program": "dft", "energy_above_hull_meV_per_atom": 28, "magnetic_order": "ferromagnetic", "kind_of_order_is_decided_in_this_method": false}, "notes_on_the_results": {"notes": ["In this calculation it is a metal. The moment on Ir2 (0.12 μB) counts as induced, and not as a spin. Induced moments are by Hirshfeld's partitioning.", "All of one atom's couplings add up to: Ni +65.7 meV. The model fades them out between 12 and 24 Å, and each sum is of the faded ones, though the chief couplings are given whole.", "In the model this order is stable against every small turn, so no spiral, canting or other order lies lower.", "Moments this small change their size as they turn, which the model leaves out, so the temperatures may be wrong by a factor of two or more. Couplings that oppose this order cancel 31% of those that favour it. The Monte Carlo's figure is sensitive to errors in that share.", "The magnons are from linear spin-wave theory without anisotropy, and the stiffness D of ħω = Dq² is 578 meV Å², the geometric mean of three principal values that run from 420 to 680. That is an exchange stiffness A of 2.9 pJ/m. But the long waves depend too much on distant couplings for that to be given as a value. The higher magnons would be broadened by the electrons' spin flips. The model holds these small moments at a fixed size, so its magnons may be far off.", "The response is on a k-mesh of 1,568 points, with a smearing of 0.1 eV.", "A metal's distant couplings converge slowly. In our test on 142 metals of up to 16 atoms, by the force theorem, a k-mesh 1.5 times as fine, with the couplings faded out by 36 Å, changed the mean-field temperature by a median 1%. It changed those stiffnesses and magnon speeds that we would give as values by a median 3%, and one in ten by over 14%, and it reversed the order's stability against small turns in 9 of the metals.", "The remaining notes are on the crystal's structure and ground state.", "The magnetic order is undecided, since the lowest states are too close to rank with confidence."]}, "run_times": {"this_property": ["r²SCAN single point (5 atoms, 200 k-points, spin-polarised, light settings): 7 s on 4 vCPUs (AMD EPYC).", "r²SCAN single point with exchange couplings (5 atoms, 1,568 k-points, spin-polarised): 7.2 min on 8 vCPUs (Intel Xeon).", "UppASD, classical Heisenberg Monte Carlo temperature scan with the model's ground state and spin waves (1 spin and 426 couplings per cell, supercells of some thousands of spins): 8.7 min on 2 vCPUs (Intel Xeon).", "Together these used 75 vCPU-minutes."]}}